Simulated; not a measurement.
{"formula": "Rh5Sn", "space_group": "C2/m", "property": "Bader charges", "method": {"name": "r²SCAN, with Bader's analysis of the density", "program": "our DFT code", "known_error": "In our tests on over 100 crystals, our DFT code's and VASP's mean charges of an element differed by 0.01 e in the median, and by about 0.3 e at most, in perchlorates, where our DFT code's match a calculation with all the electrons."}, "notes": ["Sites are numbered by element in the order of the structure's list, and are given only where an element's atoms differ by 0.05 e or more.", "A Bader charge is not an oxidation state: in a salt it's usually smaller, and in an alloy it also counts how the atoms share the space.", "Our own script averages the atoms' charges, and gives any maximum of the density on a bond between two like atoms of a non-metal or metalloid to those atoms.", "Electrons between the atoms, as in an electride, count as an atom's unless the density has a maximum there.", "The values leave out spin–orbit coupling."], "caution": "The crystal's structure or ground state is in some doubt; see the notes after the results.", "structure": {"cell": {"a": 8.659, "b": 3.901, "c": 5.48, "beta": 108.24}, "sites": [["Rh", "2a", 0, 0, 0], ["Rh", "4i", 0.3297, 0, 0.1581], ["Rh", "4i", 0.3317, 0, 0.6743], ["Sn", "2c", 0, 0, 0.5]], "relaxed_in": "r²SCAN", "starting_structure": "a calculated one from the Alexandria database"}, "values": {"mean_charges_e": {"Rh": -0.17, "Sn": 0.87}, "charges_of_unlike_sites_e": {"Rh1": -0.16, "Rh2": -0.13, "Rh3": -0.23}, "mean_basin_volumes_Å3": {"Rh": 14.8, "Sn": 14.1}}, "ground_state": {"method": "r²SCAN", "program": "our DFT code", "energy_above_hull_meV_per_atom": 54, "magnetic_order": "none"}, "notes_on_the_results": {"notes": ["The remaining notes are on the crystal's structure and ground state.", "Another structure of this formula, one from Alexandria in space group Cmmm, lies 18 meV per atom below the crystal."]}, "run_times": {"this_property": ["Our DFT code, r²SCAN single point with Bader charges (6 atoms, 972 k-points): 38 s on 4 vCPUs (Intel Xeon)."]}}